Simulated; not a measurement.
{"formula": "Ag2HfTe3", "space_group": "C2/m", "property": "orbital make-up of the electronic states", "method": {"name": "r²SCAN+rVV10, with Löwdin's projections of the states", "program": "our DFT code", "known_error": "In our tests on 61 crystals, our DFT code and VASP agreed within 0.05 eV on a centre and 1 point on a share nine times in ten, but another choice of orbitals often changes a share by 10 to 60% of itself, and typically moves a centre by 0.1 eV, or by 0.3 for an early metal's d and 0.7 for a metal's p."}, "notes": ["Our DFT code projects the states on free atoms' orbitals, made orthogonal by Löwdin's method, and our own script averages over energy, so counts and shares are approximate.", "A shell's centre is the mean energy of the middle 80% of its filled states, over all its element's atoms, and its marks are the means around their 10% and 90% points. Its count includes its share of the bonds, so a formally empty shell has one too.", "Energies are from the valence-band top, and states are counted down to −12 eV, or −17 for Hf 5d, Te 5s and Te 5p. A shell may have gaps between its marks, so its centre is a mean and needn't be a level. Weight in a distant band can pull a mark far out, and the centre too.", "The shares of the highest filled and the lowest empty state are means over any states that are degenerate with them. Those within 0.3 eV can differ, since a flatter band nearby can outweigh that state.", "The rest of the states lies in shells that aren't named, such as most elements' outer s, or in no orbital, as between the atoms. Most metals' empty p shells aren't projected on, so their neighbours' counts and shares take in part of that weight.", "These states are calculated without spin–orbit coupling, which would split Hf 5d and Te 5p.", "The remaining notes are on the crystal's structure and ground state.", "r²SCAN+rVV10 puts Cu's and Ag's filled d levels too high, so such a compound's gap is typically 0.6 to 1.1 eV too narrow, and can close.", "With spin–orbit coupling a gap in r²SCAN+rVV10 is usually too narrow, so it needn't be nearer the real one than the gap without."], "structure": {"cell": {"a": 20.942, "b": 4.199, "c": 7.515, "beta": 92.65}, "sites": [["Ag", "4i", 0.0392, 0, 0.1588], ["Ag", "4i", 0.2924, 0, 0.5482], ["Hf", "4i", 0.353, 0, 0.9353], ["Te", "4i", 0.0976, 0, 0.8335], ["Te", "4i", 0.2426, 0, 0.1958], ["Te", "4i", 0.4217, 0, 0.627]], "relaxed_in": "r²SCAN+rVV10", "starting_structure": "a calculated one, made by putting other elements into a structure from the Materials Project or the Crystallography Open Database and relaxing it with the learned potential PET-OMat"}, "values": {"filled_shells": {"Ag 4d": {"electrons_per_atom": 9.8, "centre_eV": -4.57, "lower_mark_eV": -5.4, "upper_mark_eV": -2.9}, "Hf 5d": {"electrons_per_atom": 2.9, "centre_eV": -2.8, "lower_mark_eV": null, "upper_mark_eV": -0.9}, "Te 5s": {"electrons_per_atom": 1.8, "centre_eV": -11.31, "lower_mark_eV": -12.0, "upper_mark_eV": -7.6}, "Te 5p": {"electrons_per_atom": 4.5, "centre_eV": -2.78, "lower_mark_eV": -5.3, "upper_mark_eV": -0.9}}, "shares_within_0.3_eV_of_the_valence_band_top_percent": {"Te 5p": 69, "Hf 5d": 14, "Ag 4d": 12, "Te 5s": 1, "the rest": 3}, "shares_within_0.3_eV_of_the_conduction_band_bottom_percent": {"Hf 5d": 73, "Te 5p": 12, "Ag 4d": 2, "Te 5s": 1, "the rest": 12}, "shares_of_the_highest_filled_state_percent": {"Te 5p": 81, "Ag 4d": 9, "Hf 5d": 5, "Te 5s": 2, "the rest": 4}, "shares_of_the_lowest_empty_state_percent": {"Hf 5d": 74, "Te 5p": 12, "Ag 4d": 2, "Te 5s": 1, "the rest": 11}}, "ground_state": {"method": "r²SCAN+rVV10", "program": "our DFT code", "energy_above_hull_meV_per_atom": 23, "magnetic_order": "none"}, "notes_on_the_results": {"notes": ["Part of Hf 5d lies far down, among the s bands, which pull its lower mark down to −8.2 eV, so that isn't given as a value."]}, "run_times": {"this_property": ["Our DFT code, r²SCAN+rVV10 single point with density of states (12 atoms, 196 k-points, 1,568-point k-mesh for the density of states): 2.1 min on 16 vCPUs (AMD EPYC)."]}}